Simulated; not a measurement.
{"formula": "Yb2Zn(SO4)2(TeO3)2", "space_group": "P-1", "property": "magnetic ordering temperature, exchange couplings and magnons", "method": {"name": "r²SCAN fit to collinear orders' energies, with a classical Monte Carlo", "program": "The DFT code and UppASD 6.0.2", "known_error": "Our tests had too few crystals with such spins to give its error."}, "notes": ["These values belong to the calculated collinear order, which may well not be the real one, and another order would have others.", "The couplings are from the energies of collinear orders, with the relaxed crystal held. 18 runs were made, in cells of up to 42 atoms. The k-meshes have 30 to 80 points.", "The Curie–Weiss temperature is much rougher than an ordering temperature, and can have the wrong sign where couplings compete.", "With the same couplings, quantum spins S would have mean-field and Curie–Weiss temperatures (S + 1)/S times as large as these classical ones.", "The remaining notes are on the crystal's structure and ground state.", "r²SCAN binds trivalent Yb too weakly, by about 0.6 eV for each Yb atom beyond its usual error, and divalent YbCl₂ by 0.4, in our tests against measurement. It also puts Yb's filled 4f levels too high, which narrows the gap of a compound of divalent Yb or closes it.", "Beside the open 4f shell of trivalent Ce, Eu or Yb, the gap in r²SCAN usually opens at the 4f levels, and was 4 to 8 times too narrow in our tests on five oxides.", "With spin–orbit coupling a gap in r²SCAN is usually too narrow, so it needn't be nearer the real one than the gap without.", "r²SCAN can choose the wrong magnetic order, or give one to a crystal that really has none."], "caution": "Some of these results are doubtful; see the notes after them.", "structure": {"cell": {"a": 5.414, "b": 8.092, "c": 8.06, "alpha": 112.76, "beta": 107.37, "gamma": 96.89}, "sites": [["Yb", "2i", 0.338, 0.2673, 0.4723], ["Zn", "1a", 0, 0, 0], ["Te", "2i", 0.3685, 0.7316, 0.8465], ["S", "2i", 0.0821, 0.7824, 0.2731], ["O", "2i", 0.0422, 0.2211, 0.9183], ["O", "2i", 0.054, 0.8006, 0.7607], ["O", "2i", 0.1264, 0.3136, 0.6864], ["O", "2i", 0.2058, 0.9748, 0.4276], ["O", "2i", 0.2952, 0.683, 0.2711], ["O", "2i", 0.3649, 0.5715, 0.6026], ["O", "2i", 0.3961, 0.0827, 0.1641]], "relaxed_in": "r²SCAN", "starting_structure": "a calculated one from the Materials Project"}, "values": {"curie_temperature_K": null}, "ground_state": {"method": "r²SCAN", "program": "dft", "energy_above_hull_meV_per_atom": 0, "magnetic_order": "ferromagnetic", "kind_of_order_is_decided_in_this_method": false}, "notes_on_the_results": {"notes": ["The fit is too poor for any of the figures below to be given as a value. Such a misfit comes from couplings of more than two spins, from orbitals that are filled differently in different orders, or from longer couplings than could be fitted.", "They are fitted to E = −Σ J e·e over pairs of unit vectors, so a positive J favours parallel spins. There are 7 couplings, out to 7.4 Å, which take in those of longer bonds. Of the couplings, 3 are too small to tell from none, and taken as none. The fit misses the energies by 0.01 meV per spin, where those energies span 0.16 meV per spin. The spins are Yb 1.0 μB, by the orders' net moments. Spin–orbit coupling is left out, and the functional describes the f moments of Yb badly, so what follows may be far from the truth.", "The chief couplings in meV, each with the first atom's number of such neighbours: Yb–Yb −0.04 (1 at 3.76 Å), +0.02 (2 at 5.41 Å), −0.05 (1 at 5.55 Å), −0.06 (1 at 5.56 Å).", "All of one atom's couplings add up to: Yb −0.11 meV.", "Cooled in UppASD, the model ends in a spiral or canted state, 0.15 meV per spin below this order. In that state the Yb–Yb pairs at 5.55 Å that are parallel in this order have a mean cosine of −1.00, and the Yb–Yb pairs at 5.56 Å that are parallel in this order have a mean cosine of −1.00.", "In a classical Monte Carlo (UppASD) the cooled state orders at 0.30 K, against 0.71 K in mean field. That state isn't the collinear order that was calculated. In one direction its order has next to no stiffness, since its layers or chains are hardly coupled or since couplings cancel, and a lone layer or chain of such spins never quite orders. So the Monte Carlo's figure is only an estimate: the temperature at which the order spreads across the finite sample that was simulated, or across one of its layers. Whether and where the real crystal orders would depend on its anisotropy and on quantum fluctuations, which are left out. The Curie–Weiss temperature is −0.44 K.", "The remaining notes are on the crystal's structure and ground state.", "The magnetic order is undecided, since the lowest states are too close to rank with confidence."]}, "run_times": {"this_property": ["r²SCAN single point, 18 runs (spin-polarised): from 73 s (42 atoms, 30 k-points) to 9.3 min (42 atoms, 48 k-points) on 16 vCPUs (AMD EPYC), summing to 60 min.", "UppASD, classical Heisenberg Monte Carlo temperature scan with the model's ground state (2 spins and 5 couplings per cell, supercells of some thousands of spins): 86 s on 16 vCPUs (AMD EPYC).", "Together these used 16 vCPU-hours."]}}